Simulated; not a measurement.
{"formula": "Y6InGe2Se3", "space_group": "C2/m", "property": "electric field gradients and quadrupole couplings", "method": {"name": "r²SCAN+rVV10", "program": "dft", "known_error": "In our tests on 74 crystals, 83 quadrupole couplings of various elements lay typically 10% from the measured ones, and within 25% four times in five, though small ones can be far off."}, "notes": ["The gradients are for atoms at rest. Vzz is the tensor's principal value of largest size. A coupling is the size of eQVzz/h, for the isotope's tabulated quadrupole moment Q (Stone, IAEA, INDC(NDS)-0833, 2021). A site's number counts its element's sites in the structure's order.", "Spin–orbit coupling is left out, which can move the gradients at and beside In. In our tests it moved some heavy elements' by next to nothing, and Bi's in Bi₂Se₃ by over half."], "caution": "Some of these results are doubtful; see the notes after them.", "structure": {"cell": {"a": 18.278, "b": 4.102, "c": 8.416, "beta": 105.86}, "sites": [["Y", "4i", 0.1713, 0, 0.571], ["Y", "4i", 0.1706, 0, 0.0907], ["Y", "4i", 0.5006, 0, 0.2628], ["In", "2a", 0, 0, 0], ["Ge", "4i", 0.3355, 0, 0.6727], ["Se", "2c", 0, 0, 0.5], ["Se", "4i", 0.333, 0, 0.1717]], "relaxed_in": "r²SCAN+rVV10", "starting_structure": "a calculated one from the Alexandria database"}, "values": {"sites": {"Y1": {"Vzz_1e21_V_per_m2": 0.85, "asymmetry": 0.98}, "Y2": {"Vzz_1e21_V_per_m2": 0.33, "asymmetry": 0.8}, "Y3": {"Vzz_1e21_V_per_m2": 0.29, "asymmetry": 0.08}, "In": {"Vzz_1e21_V_per_m2": -19.8, "asymmetry": 0.08, "Vzz_axis": "at 53° to its shortest bond (to Y)", "isotope": "115In", "quadrupole_coupling_size_MHz": 369, "highest_NQR_line_MHz": 61.4}, "Ge": {"Vzz_1e21_V_per_m2": 3.41, "asymmetry": 0.15, "isotope": "73Ge", "quadrupole_coupling_size_MHz": 16.2, "highest_NQR_line_MHz": 2.69}, "Se1": {"Vzz_1e21_V_per_m2": -3.38, "asymmetry": 0.41}, "Se2": {"Vzz_1e21_V_per_m2": -2.74, "asymmetry": 0.26}}}, "ground_state": {"method": "r²SCAN+rVV10", "program": "dft", "energy_above_hull_meV_per_atom": 95, "magnetic_order": "none"}, "notes_on_the_results": {"notes": ["By Löwdin's projections, In's p orbital along the axis of Vzz holds 1.02 electrons, and the two across it 0.75 each on average. These counts move charge from anions to cations, so they compare only between sites with like neighbours, and to about 0.03 electron. In our tests such counts followed large changes of a gradient, but not always those of about 10%.", "At Y1, Y2, Y3, Ge, Se1 and Se2, a coarser mesh of k-points may change the gradient by up to a quarter, or by 0.04 × 10²¹ V/m² where it is small.", "Where the asymmetry is near 1, Vzz's sign and axis say little."]}, "run_times": {"this_property": ["r²SCAN+rVV10 single point with electric field gradients, 2 runs (12 atoms): 30 s (648 k-points) and 31 s (288 k-points) on 16 vCPUs (Intel Xeon).", "r²SCAN+rVV10 single point (12 atoms, 288 k-points): 36 s on 16 vCPUs (Intel Xeon).", "Together these used 26 vCPU-minutes."]}}